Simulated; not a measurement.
{"formula": "Na3Ca2PaS6", "space_group": "C2/m", "property": "Bader charges", "method": {"name": "r²SCAN, with Bader's analysis of the density", "program": "our DFT code", "known_error": "In our tests on over 100 crystals, our DFT code's and VASP's mean charges of an element differed by 0.01 e in the median, and by about 0.3 e at most, in perchlorates, where our DFT code's match a calculation with all the electrons."}, "notes": ["A Bader charge is not an oxidation state: in a salt it's usually smaller, and in an alloy it also counts how the atoms share the space.", "Our own script averages the atoms' charges, and gives any maximum of the density on a bond between two like atoms of a non-metal or metalloid to those atoms.", "The values leave out spin–orbit coupling.", "The remaining notes are on the crystal's structure and ground state.", "Few compounds of Pa have been made, so a missing competing phase is likelier than usual.", "The gap in r²SCAN is typically 20 to 30% too narrow, by our tests.", "With spin–orbit coupling a gap in r²SCAN is usually too narrow, so it needn't be nearer the real one than the gap without."], "structure": {"cell": {"a": 6.976, "b": 12.081, "c": 6.987, "beta": 109.54}, "sites": [["Na", "2a", 0, 0, 0], ["Na", "4g", 0, 0.3309, 0], ["Ca", "4h", 0, 0.1666, 0.5], ["Pa", "2d", 0, 0.5, 0.5], ["S", "4i", 0.2618, 0, 0.7271], ["S", "8j", 0.2343, 0.3424, 0.7304]], "relaxed_in": "r²SCAN", "starting_structure": "a calculated one from the Alexandria database"}, "values": {"mean_charges_e": {"Na": 0.87, "Ca": 1.52, "Pa": 2.37, "S": -1.33}, "mean_basin_volumes_Å3": {"Na": 9.5, "Ca": 13.2, "Pa": 18.6, "S": 34.0}}, "ground_state": {"method": "r²SCAN", "program": "our DFT code", "energy_above_hull_meV_per_atom": 0, "magnetic_order": "none"}, "run_times": {"this_property": ["Our DFT code, r²SCAN single point with Bader charges (12 atoms, 135 k-points): 41 s on 4 vCPUs (Intel Xeon)."]}}